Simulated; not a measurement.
{"formula": "Nb2O2(Se2O5)(SeO3)2", "space_group": "Pc", "property": "point defect", "of": {"defect": "F on O's site", "site": ["O", "2a", 0.5879, 0.0995, 0.3288]}, "method": {"name": "DD-RSH-CAM supercell at one k-point, with the atoms held where r²SCAN left them after a search in PBEsol, and corrected for its size", "program": "VASP 6.6.1, with our DFT code for the band gap and the permittivities, and pydefect 0.10.1 for the correction", "known_error": "Seventeen donors' levels were 0.19 eV from measured ones on average, but the six deeper than 0.1 eV were 0.4 off and the worst 1.7."}, "notes": ["Charges from +1 to −1 were calculated, in a supercell of 76 atoms whose images lie 10.1 Å apart. There, at one mean-value k-point, away from Γ, VASP relaxed 13 defect structures with PBEsol, and then, with r²SCAN, the best at each charge that the defect held. A relaxation stops, often at its first step in the second functional, once it is predicted to gain under 4 meV more in the first or 8 meV in the second, and that gain is counted. One that runs out of steps may have up to 50 meV left. The size correction (after Kumagai and Oba) uses a static permittivity of 12.0 to 19.3 by axis. Of three sites it is on the one that is lowest at a charge of +1, by 0.03 and 0.23 eV in PBEsol. Its other charges were started only there, and on another site its levels may differ. Of the 13 sites that O has, only three were calculated.", "VASP then ran DD-RSH-CAM on four of the defect's structures and on the perfect cell, with the atoms held. Those are the states that were stable in r²SCAN or might become so, and the hybrid hasn't tested any other charge. The valence-band top is the perfect cell's highest level, moved by r²SCAN's step from its k-point to the true top, and the gap of 4.9 eV is DD-RSH-CAM's by our DFT code. DD-RSH-CAM's share of exact exchange falls from 100% at short range to 24% at long range, which is the inverse of the crystal's electronic permittivity, and is half way between at 0.4 Å. Where a band edge is made of d levels whose shell isn't full, DD-RSH-CAM's gap can be far too wide: by 1 to 3 eV in the monoxides from MnO to NiO (Liu et al., 2020, J. Phys.: Condens. Matter 32, 015502). In our tests it is 0.7 eV too wide in TiO₂, whose shell is empty, and in LiCoO₂, whose cobalt has no moment, it is 6.5 eV where HSE06 gives 4.2.", "Only the nearest neighbours are listed, so longer bonds may be left out.", "The remaining notes are on the crystal's structure and ground state.", "The gap in r²SCAN is typically 20 to 30% too narrow, by our tests."], "caution": "Some of these results are doubtful; see the notes after them.", "structure": {"cell": {"a": 11.461, "b": 6.724, "c": 7.59, "beta": 108.95}, "sites": [["Nb", "2a", 0, 0.0043, 0], ["Nb", "2a", 0.3496, 0.4932, 0.8893], ["Se", "2a", 0.0126, 0.4442, 0.7393], ["Se", "2a", 0.336, 0.0567, 0.1524], ["Se", "2a", 0.6613, 0.4824, 0.4333], ["Se", "2a", 0.6739, 0.0709, 0.7794], ["O", "2a", 0.0034, 0.0781, 0.2282], ["O", "2a", 0.011, 0.2871, 0.5592], ["O", "2a", 0.168, 0.4784, 0.8323], ["O", "2a", 0.1828, 0.0144, 0.0538], ["O", "2a", 0.3327, 0.2156, 0.3279], ["O", "2a", 0.3552, 0.4212, 0.6647], ["O", "2a", 0.3595, 0.2133, 0.9899], ["O", "2a", 0.5305, 0.4727, 0.5034], ["O", "2a", 0.5879, 0.0995, 0.3288], ["O", "2a", 0.6775, 0.246, 0.964], ["O", "2a", 0.7669, 0.4157, 0.626], ["O", "2a", 0.8205, 0.0212, 0.3891], ["O", "2a", 0.9921, 0.287, 0.9028]], "relaxed_in": "r²SCAN", "starting_structure": "a calculated one from the Materials Project"}, "values": {"host_band_gap_eV": 4.89, "stable_charges": [1, -1], "further_charges_may_be_stable": true, "transition_levels": [{"charges": "+1/-1", "above_valence_band_eV": 3.61, "below_conduction_band_eV": 1.29}]}, "ground_state": {"method": "r²SCAN", "program": "our DFT code", "energy_above_hull_meV_per_atom": 0, "magnetic_order": "none"}, "notes_on_the_results": {"notes": ["As the Fermi level rises through the gap, the defect's charge goes from +1 to −1. (+1/−1) lies 3.61 eV above the valence-band top and 1.29 eV below the conduction-band bottom. It takes more than one electron at once, but there the charge 0 lies 0.03 eV higher, so near that a negative U isn't shown.", "Counting from the valence-band top, the study from r²SCAN's energies, in HSE06's gap of 3.7 eV, has (+1/−1) at 2.71 eV. That puts (+1/−1) 1.01 eV below HSE06's conduction-band bottom.", "At a charge of +1, it has 1 Se at 1.83 Å, where O had 1 Se at 1.63 Å. At a charge of −1, it has 1 Se at 1.91 Å, where O had 1 Se at 1.63 Å (of which 1 Se is now 2.90 Å away), and lies 0.7 Å off the site, and 2 O atoms have moved 1.0 Å off their sites.", "At a charge of +1, DD-RSH-CAM leaves a force of 1.4 eV/Å, net of any in the perfect cell, on an atom, so that state might gain up to some tenths of an eV by relaxing."]}, "run_times": {"this_property": ["Our DFT code, r²SCAN DFPT permittivity and Born charges with their ground state (38 atoms, 24 k-points, further k-points of its own for the field's response): 2.3 min on 16 vCPUs (Intel Xeon).", "Our DFT code, RPA@r²SCAN dielectric matrix at one q-point with its ground state (38 atoms, 2 k-points, 2,308 empty bands, 100 eV screening cutoff): 69 s on 16 vCPUs (AMD EPYC).", "Our DFT code, DD-RSH-CAM single point (38 atoms, 18 k-points): 8.6 min on 16 vCPUs (Intel Xeon).", "Our DFT code, DD-RSH-CAM's screened stand-in single point with band energies (38 atoms, 18 k-points, bands at 1 k-point): 9.7 min on 16 vCPUs (Intel Xeon).", "Our DFT code, r²SCAN single point (38 atoms, 18 k-points): 18 s on 4 vCPUs (AMD EPYC).", "Our DFT code, HSE06 single point with band energies (38 atoms, 18 k-points, bands at 1 k-point): 8.9 min on 16 vCPUs (Intel Xeon).", "Our DFT code, r²SCAN single point with band energies (38 atoms, 36 k-points, bands at 4 k-points): 10 s on 16 vCPUs (AMD EPYC).", "Our DFT code, r²SCAN DFPT Γ-point phonons, permittivity and Born charges with their ground state (38 atoms, 24 k-points, further k-points of its own for the field's response): 11 s on one H100 GPU.", "pydefect, finite-size charge corrections, 21 runs: 2 to 4 s each on 4 vCPUs, summing to 54 s.", "Its runs, timed or not, include those on the perfect crystal, and the semilocal search for the defect's structures."]}}